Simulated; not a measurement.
{"formula": "Ag4In", "space_group": "I4/m", "property": "plasma frequency and Fermi velocity", "method": {"name": "r²SCAN", "program": "The DFT code and BoltzTraP2 26.3.1", "known_error": "In our tests on 28 metals, its plasma frequencies missed the measured ones by 13% in the median and were mostly too high, most of all in the magnets Fe and FeSn, at 1.7 and 2.6 times the measured."}, "notes": ["BoltzTraP2 interpolated the bands from 791 irreducible k-points. The sums over the Fermi surface are at 300 K, without spin–orbit coupling. The plasma frequency is Drude's, unscreened. All electrons are taken to have one mean free path λ, which isn't calculated. Correlations that make electrons heavier are left out."], "structure": {"cell": {"a": 6.597, "c": 4.168}, "sites": [["Ag", "8h", 0.1969, 0.3988, 0], ["In", "2a", 0, 0, 0]], "relaxed_in": "r²SCAN", "starting_structure": "a calculated one from the Alexandria database"}, "values": {"plasma_frequency_eV": 8.29, "rms_fermi_velocity_1e5_m_per_s": 13.2, "resistivity_times_mean_free_path_1e-16_ohm_m2": 9.77, "lowest_plasma_frequency_eV": 8.21, "highest_plasma_frequency_eV": 8.33, "resistivity_times_mean_free_path_along_best_axis_1e-16_ohm_m2": 9.75, "resistivity_times_mean_free_path_along_worst_axis_1e-16_ohm_m2": 9.8}, "ground_state": {"method": "r²SCAN", "program": "dft", "energy_above_hull_meV_per_atom": 2, "magnetic_order": "none"}, "notes_on_the_results": {"notes": ["The plasma frequency is 8.33 eV in the ab plane and 8.21 along c, with a root mean square of 8.29.", "The resistivity times λ is 9.75 × 10⁻¹⁶ Ω m² in the ab plane and 9.80 along c, with a harmonic mean of 9.77."]}, "run_times": {"this_property": ["r²SCAN single point with band energies, 4 runs (5 atoms, 500 k-points): from 10 s (bands at 125 k-points) to 18 s (bands at 320 k-points) on 4 vCPUs (AMD EPYC), summing to 56 s.", "r²SCAN single point with band energies (5 atoms, 500 k-points, bands at 791 k-points): 10 s on 16 vCPUs (Intel Xeon).", "BoltzTraP2, band interpolation and Boltzmann transport, 3 runs (5 atoms, 4 bands): from 7 s (125 irreducible k-points) to 10 s (791 irreducible k-points) on 4 vCPUs (AMD EPYC), summing to 26 s.", "Together these used 8.1 vCPU-minutes."]}}